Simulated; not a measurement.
{"formula": "KF·2H2O", "space_group": "Pmc2_1", "property": "point defect", "of": {"defect": "C on O's site", "site_is_one_of": [["O", "2a", 0, 0.3009, 0.2903], ["O", "2b", 0.5, 0.2068, 0.6048]]}, "method": {"name": "r²SCAN+rVV10 supercell at one k-point, searched from several starting structures in PBEsol, corrected for its size, and set against HSE06's band edges", "program": "VASP 6.6.1, with our DFT code for the band edges and the permittivity, and pydefect 0.10.1 for the correction", "known_error": "Twenty-four acceptors' levels were 0.26 eV from measured ones on average, and mostly too deep; formation energies were 0.5 eV off for Schottky and Frenkel pairs, nearly all in halides, and a like calculation of neutral oxygen vacancies was 0.8 eV off."}, "notes": ["Charges from +2 to −2 were calculated, in a supercell of 64 atoms whose images lie 9.6 Å apart. There, at one mean-value k-point, away from Γ, VASP relaxed 15 defect structures with PBEsol, and then, with r²SCAN+rVV10, the best at each charge that the defect held. A relaxation stops, often at its first step in the second functional, once it is predicted to gain under 4 meV more in the first or 8 meV in the second, and that gain is counted. One that runs out of steps may have up to 50 meV left. The size correction (after Kumagai and Oba) uses a static permittivity of 3.7 to 4.6 by axis.", "The remaining notes are on the crystal's structure and ground state.", "The gap in r²SCAN+rVV10 is typically 20 to 30% too narrow, by our tests."], "caution": "Some of these results are doubtful; see the notes after them.", "values": {"stable_charges": null, "transition_levels": null, "formation_energy_with_fermi_level_at_valence_band_top_eV": null, "formation_energy_with_fermi_level_in_mid_gap_eV": null}, "structure": {"cell": {"a": 4.054, "b": 5.099, "c": 8.654}, "sites": [["K", "2a", 0, 0.1093, 0], ["O", "2a", 0, 0.3009, 0.2903], ["O", "2b", 0.5, 0.2068, 0.6048], ["H", "2b", 0.5, 0.2739, 0.7106], ["H", "2b", 0.5, 0.3621, 0.5386], ["H", "4c", 0.1906, 0.4054, 0.3228], ["F", "2b", 0.5, 0.4028, 0.893]], "relaxed_in": "r²SCAN+rVV10", "starting_structure": "a calculated one from the Materials Project"}, "ground_state": {"method": "r²SCAN+rVV10", "program": "our DFT code", "energy_above_hull_meV_per_atom": 0, "magnetic_order": "none"}, "notes_on_the_results": {"notes": ["The band edges are HSE06's, by our DFT code, 7.3 eV apart. Aligned by the mean electrostatic potential, HSE06's valence-band top lies 0.94 eV below r²SCAN+rVV10's, and its conduction-band bottom 0.50 eV above r²SCAN+rVV10's, whose gap is 5.83 eV with the supercell's settings. Unless it is said below, a deep level stays put while those edges move, so its depth changes by that edge's shift.", "The defect's levels aren't settled, since at a charge of 0 a run didn't finish or didn't settle, and at a charge of +2, −1 and −2 the whole cell rearranged. Started from the same rearrangement, the perfect supercell gains nothing that matters in PBEsol, so the rearrangement is the defect's own, and reaches too far for this cell.", "The study goes on without counting those runs of the defect, so none of the numbers below is settled. That leaves no calculated state at a charge of +2, −1 and −2, though one there may be stable. It may lie far lower, so any formation energy below may be far too high, and any charge beyond those that were calculated is a guess. As the Fermi level rises through the gap, the defect's charge goes from +1 to 0. (+1/0) lies 4.21 eV above the valence-band top and 3.06 eV below the conduction-band bottom.", "At a charge of 0, it has 2 H at 1.11 Å, where O had 2 H at 0.98 Å, and lies 3.0 Å off the site, and one H atom has moved 2.7 Å off its site. At a charge of +1, with one unpaired electron and 77% of the atoms' spin on one C, it has 2 H at 1.09 Å, where O had 2 H at 0.98 Å, and lies 2.7 Å off the site, and one H atom has moved 3.0 Å off its site.", "Formation energy, not settled: 5.64 eV with the Fermi level in mid-gap (2.01 eV at the valence-band top and 6.22 eV at the conduction-band bottom), under the conditions of growth that favour the defect most, with chemical potentials, counted from the elements at 0 K, of −1.06 eV for C and −1.78 eV for O, in equilibrium with H₂ gas at 1000 K and 1 bar, solid H₂O from the Materials Project, solid KHF₂ from the Materials Project and solid K₂(HCO₃)F·H₂O from the Materials Project.", "At a charge of 0 the defect can capture a hole from the valence-band top, which frees 4.21 eV. Its luminescence isn't settled, since its levels aren't, so these numbers are only for information. The atoms then move, by 4.4 amu^½ Å in mass-weighted distance, and give 2.12 eV to phonons, so the emission peaks at 2.09 eV. Of that relaxation, 0.53 eV is the correction for the cell's size, mostly for the ions' polarisation beyond it. The motion and its forces are only those within the cell. By the forces that set off that motion, the phonons' mean energy is 130 meV, and so the Huang–Rhys factor is 16. That makes the band 1.24 eV wide at half its height in the cold, and 1.25 eV at 300 K. The two states' parabolas cross 0.51 eV up, which is the classical barrier to capture without light. Any error in HSE06's gap passes into these energies.", "At a charge of +2, 0 and −2 at least one starting structure didn't settle, or rearranged the whole cell, and is left out. It didn't settle on every site, so a lower one may have been missed.", "These further numbers aren't settled. States at a charge of +2, −1 and −2 aren't counted, since the whole cell rearranged. If they are counted, then by r²SCAN+rVV10's own states, at +2, +1, 0, −1 and −2, (+2/+1) lies 3.57 eV below the conduction-band bottom, (0/−2) lies 2.72 eV below the conduction-band bottom and the uncounted state at a charge of −1 misses being stable by 3.57 eV. A carrier in a wide orbital is counted from its band edge there, and moves with it from r²SCAN to HSE06. The energy of so spread an electron depends on the cell. At its one k-point, the perfect crystal's lowest empty level lies 0.60 eV above the conduction-band bottom. The formation energy in mid-gap is then 5.57 eV, under the conditions of growth that favour the defect most.", "At a charge of 0 and +1 it has moved so far that it is really an interstitial beside a vacancy. Only the nearest neighbours are listed, so longer bonds may be left out."]}, "run_times": {"this_property": ["Our DFT code, r²SCAN single point, 2 runs (16 atoms): 8 s (48 k-points) and 15 s (210 k-points) on 4 vCPUs (AMD EPYC).", "Our DFT code, r²SCAN single point with band energies (16 atoms, 48 k-points, bands at 85 k-points): 7 s on 16 vCPUs (AMD EPYC).", "Our DFT code, r²SCAN single point with band energies, 2 runs (16 atoms, 48 k-points): 8 s (bands at 8 k-points) and 10 s (bands at 16 k-points) on 4 vCPUs (AMD EPYC).", "Our DFT code, HSE06 single point (16 atoms, 32 k-points): 20 s on 16 vCPUs (Intel Xeon).", "Our DFT code, r²SCAN single point with band energies (16 atoms, 108 k-points, bands at 4 k-points): 14 s on 4 vCPUs (Intel Xeon).", "Our DFT code, r²SCAN DFPT Γ-point phonons, permittivity and Born charges with their ground state (16 atoms, 48 k-points, further k-points of its own for the field's response): 39 s on 4 vCPUs (AMD EPYC 9R45).", "pydefect, finite-size charge corrections, 23 runs: 2 to 6 s each on 4 vCPUs, summing to 59 s.", "Its runs, timed or not, include those on the perfect crystal, and any on an element, but not those behind its hull of competing phases."]}}